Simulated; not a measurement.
{"formula": "Ba2Ag2Te3", "space_group": "C2/m", "property": "effective masses", "method": {"name": "r²SCAN+rVV10 without spin–orbit coupling or phonons, as the bare bands' conductivity masses, averaged over each edge's carriers at 300 K", "program": "The DFT code and BoltzTraP2 26.3.1", "known_error": "In our tests against HSE06 with spin–orbit coupling, r²SCAN's mean masses were 8% off for the electrons of 12 semiconductors and 13% off for the holes of nine, which were mostly too light."}, "notes": ["A carrier's mass is the harmonic mean over directions.", "The distance to the next band is the least at one k-point, among the states within 0.1 eV of the edge.", "Spin–orbit coupling on its heavy atoms can change the masses markedly.", "Coordinates of k are in the reciprocal axes of the conventional cell.", "The remaining notes are on the crystal's structure and ground state.", "r²SCAN+rVV10 puts Cu's and Ag's filled d levels too high, so such a compound's gap is typically 0.6 to 1.1 eV too narrow, and can close.", "With spin–orbit coupling a gap in r²SCAN+rVV10 is usually too narrow, so it needn't be nearer the real one than the gap without."], "values": {"electron_mass_mₑ": 0.47, "electron_masses_by_direction_mₑ": {"along b": 0.31, "at 13° from [101]": 0.34, "at 2° from [10−1]": 3.8}, "electron_density_of_states_mass_mₑ": 0.66, "effective_density_of_conduction_states_at_300_K_per_cm3": 1.3e+19, "conduction_bottom_at": "zone-boundary point k = (0, 0, 0.5)", "distance_to_the_next_conduction_band_eV": 0.3, "hole_mass_mₑ": 0.52, "hole_masses_by_direction_mₑ": {"along b": 0.23, "along c": 1.1, "normal to the bc plane": 2.4}, "hole_density_of_states_mass_mₑ": 0.85, "effective_density_of_valence_states_at_300_K_per_cm3": 2e+19, "valence_top_at": "Γ", "distance_to_the_next_valence_band_eV": 0.07}, "structure": {"cell": {"a": 17.204, "b": 4.632, "c": 13.593, "beta": 121.32}, "sites": [["Ag", "4i", 0.0344, 0, 0.3298], ["Ag", "4i", 0.4115, 0, 0.3265], ["Ba", "4i", 0.2612, 0, 0.6545], ["Ba", "4i", 0.4036, 0, 0.0472], ["Te", "4i", 0.0887, 0, 0.1617], ["Te", "4i", 0.1653, 0, 0.821], ["Te", "4i", 0.3921, 0, 0.5261]], "relaxed_in": "r²SCAN+rVV10", "starting_structure": "a calculated one from the Alexandria database"}, "ground_state": {"method": "r²SCAN+rVV10", "program": "dft", "energy_above_hull_meV_per_atom": 32, "magnetic_order": "none"}, "run_times": {"this_property": ["r²SCAN+rVV10 single point with band energies, 6 runs (14 atoms, 20 k-points): from 13 s (bands at 35 k-points) to 62 s (bands at 320 k-points) on 16 vCPUs (AMD EPYC), summing to 3.6 min.", "BoltzTraP2, band interpolation and Boltzmann transport (14 atoms, 6 bands, 693 irreducible k-points): 16 s on 4 vCPUs (Intel Xeon).", "Together these used 58 vCPU-minutes."]}}